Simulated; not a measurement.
{"formula": "TaVC2", "space_group": "R-3m", "property": "orbital make-up of the electronic states", "method": {"name": "r²SCAN, with Löwdin's projections of the states", "program": "our DFT code", "known_error": "In our tests on 61 crystals, our DFT code and VASP agreed within 0.05 eV on a centre and 1 point on a share nine times in ten, but another choice of orbitals often changes a share by 10 to 60% of itself, and typically moves a centre by 0.1 eV, or by 0.3 for an early metal's d and 0.7 for a metal's p."}, "notes": ["Our DFT code projects the states on free atoms' orbitals, made orthogonal by Löwdin's method, and our own script averages over energy, so counts and shares are approximate.", "A shell's centre is the mean energy of the middle 80% of its filled states, over all its element's atoms, and its marks are the means around their 10% and 90% points. Its count includes its share of the bonds, so a formally empty shell has one too.", "Energies are from the Fermi level, and states are counted down to −17 eV. A shell may have gaps between its marks, so its centre is a mean and needn't be a level. Weight in a distant band can pull a mark far out, and the centre too.", "Densities of states are of both spins, and are converged to about 5%, except beside narrow peaks and in dips. Those at the Fermi level are averaged over about 0.1 eV, so beside a steep edge they take in its tail.", "The rest of the states lies in shells that aren't named, such as most elements' outer s, or in no orbital, as between the atoms. Most metals' empty p shells aren't projected on, so their neighbours' counts and shares take in part of that weight.", "These states are calculated without spin–orbit coupling, which would split Ta 5d.", "The remaining notes are on the crystal's structure and ground state.", "r²SCAN can give a metal moments that are too large, or that the real one lacks, and can choose the wrong order."], "caution": "The crystal's structure or ground state is in some doubt; see the notes after the results.", "structure": {"cell": {"a": 3.074, "c": 14.85}, "sites": [["Ta", "3a", 0, 0, 0], ["V", "3b", 0, 0, 0.5], ["C", "6c", 0, 0, 0.2466]], "relaxed_in": "r²SCAN", "starting_structure": "a calculated one from the Alexandria database"}, "values": {"filled_shells": {"Ta 5d": {"electrons_per_atom": 3.7, "centre_eV": null, "lower_mark_eV": null, "upper_mark_eV": -1.8}, "V 3d": {"electrons_per_atom": 3.7, "centre_eV": -3.35, "lower_mark_eV": -7.6, "upper_mark_eV": -0.3}, "C 2p": {"electrons_per_atom": 3.4, "centre_eV": -4.58, "lower_mark_eV": -6.7, "upper_mark_eV": -2.0}}, "states_at_the_fermi_level_per_eV_per_atom": 0.35, "mean_states_per_eV_per_atom_in_ranges_from_the_fermi_level": {"−1.5 to 0 eV": 0.32, "−0.3 to 0 eV": 0.46, "0 to 0.3 eV": 0.3, "0 to 1.5 eV": 0.62}, "shares_at_the_fermi_level_percent": {"V 3d": 64, "C 2p": 17, "Ta 5d": 16, "the rest": 3}, "states_at_the_fermi_level_per_eV_per_atom_of_its_element": {"Ta 5d": 0.23, "V 3d": 0.91, "C 2p": 0.12}}, "ground_state": {"method": "r²SCAN", "program": "our DFT code", "energy_above_hull_meV_per_atom": 62, "magnetic_order": "antiferromagnetic"}, "notes_on_the_results": {"notes": ["Part of Ta 5d lies far down, among the s bands, which pull its lower mark down to −11.7 eV, and can pull its centre too, which comes out at −5.36 eV, so neither is given as a value.", "Within 1.5 eV of the Fermi level the density of states, per eV and atom and averaged over about 0.1 eV, is highest (1.01) at +1.05 eV. Within 1.5 eV of the Fermi level it is lowest (0.15) at the lower end of that range.", "The remaining notes are on the crystal's structure and ground state.", "In its magnetic order, a distortion strains the crystal by up to 0.2%, which is averaged out in the structure that is given."]}, "run_times": {"this_property": ["Our DFT code, r²SCAN single point with density of states (8 atoms, 588 k-points, 3,549-point k-mesh for the density of states, spin-polarised): 35 s on 16 vCPUs (AMD EPYC)."]}}